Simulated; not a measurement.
{"formula": "Rh2SnAs", "space_group": "Pmn2_1", "property": "electric field gradients and quadrupole couplings", "method": {"name": "r²SCAN", "program": "dft", "known_error": "In our tests on 74 crystals, 83 quadrupole couplings of various elements lay typically 10% from the measured ones, and within 25% four times in five, though small ones can be far off."}, "notes": ["The gradients are for atoms at rest. Vzz is the tensor's principal value of largest size. A coupling is the size of eQVzz/h, for the isotope's tabulated quadrupole moment Q (Stone, IAEA, INDC(NDS)-0833, 2021). A site's number counts its element's sites in the structure's order.", "Spin–orbit coupling is left out, which can move the gradients at and beside Sn. In our tests it moved some heavy elements' by next to nothing, and Bi's in Bi₂Se₃ by over half."], "caution": "Some of these results are doubtful; see the notes after them.", "values": {"sites": {"Rh1": {"Vzz_1e21_V_per_m2": -2.23, "asymmetry": 0.1}, "Rh2": {"Vzz_1e21_V_per_m2": 3.87, "asymmetry": 0.71}, "Sn": {"Vzz_1e21_V_per_m2": -12.1, "asymmetry": 0.97}, "As": {"Vzz_1e21_V_per_m2": -6.92, "asymmetry": 0.77, "Vzz_axis": "towards a neighbouring Rh", "isotope": "75As", "quadrupole_coupling_size_MHz": 52.0, "highest_NQR_line_MHz": 28.4}}}, "structure": {"cell": {"a": 3.697, "b": 5.792, "c": 6.321}, "sites": [["Rh", "2a", 0, 0.2293, 0], ["Rh", "2a", 0, 0.7638, 0.1004], ["Sn", "2a", 0, 0.552, 0.7141], ["As", "2a", 0, 0.0596, 0.3811]], "relaxed_in": "r²SCAN", "starting_structure": "a calculated one from the Open Quantum Materials Database"}, "ground_state": {"method": "r²SCAN", "program": "dft", "energy_above_hull_meV_per_atom": 48, "magnetic_order": "none"}, "notes_on_the_results": {"notes": ["By Löwdin's projections, As's p orbital along the axis of Vzz holds 1.19 electrons, and the two across it 1.11 each on average. These counts move charge from anions to cations, so they compare only between sites with like neighbours, and to about 0.03 electron. In our tests an imbalance of under 0.2 electron followed the gradient poorly.", "At Rh1, Rh2 and Sn, a coarser mesh of k-points may change the gradient by up to a quarter, or by 0.04 × 10²¹ V/m² where it is small.", "Where the asymmetry is near 1, Vzz's sign and axis say little.", "The remaining notes are on the crystal's structure and ground state.", "The crystal lies 48 meV per atom above another structure of this formula, one from Alexandria in space group P2_1/c."]}, "run_times": {"this_property": ["r²SCAN single point with electric field gradients, 2 runs (8 atoms): 20 s (1,344 k-points) and 35 s (2,904 k-points) on 16 vCPUs (Intel Xeon).", "r²SCAN single point (8 atoms, 648 k-points): 45 s on 4 vCPUs (Intel Xeon).", "Together these used 18 vCPU-minutes."]}}